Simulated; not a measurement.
{"formula": "Y2FeCo", "space_group": "R3m", "property": "magnetocrystalline anisotropy and orbital moments", "method": {"name": "r²SCAN with spin–orbit coupling, in the projected form, by second variation, summed by tetrahedra", "program": "dft", "known_error": "On 20 ferromagnetic metals in our tests, given their measured structures and orders, it had the measured easy direction for 16 and the anisotropy constant within a factor of two for 10, but another order can reverse its sign. r²SCAN has no unique form for spins that can tilt. On 60 random magnets with small cells, in the DFT code but with smearing, older PAW data and coarser k-meshes, the spin–orbit part in its multicollinear form, which we trust less, differed from the projected form's by a median of 21%, and had the other sign for 6. In the projected form, second variation came within 10% of self-consistent runs for 56 of the 58 of those that had both."}, "notes": ["The anisotropy is for 0 K, and includes the dipolar energy. We haven't tested the orbital moments against measurements.", "An element's sites are numbered as they come in the structure.", "The remaining notes are on the crystal's structure and ground state.", "r²SCAN puts the magnetic metals Cr, Fe and Co too low in energy beside many of their compounds, so one that has been made can seem unstable, most of all where that element is among its competing phases.", "r²SCAN+rVV10 can give a metal moments that are too large, or that the real one lacks, and can choose the wrong order."], "structure": {"cell": {"a": 3.842, "c": 21.057}, "sites": [["Y", "3a", 0, 0, 0], ["Y", "3a", 0, 0, 0.1817], ["Fe", "3a", 0, 0, 0.4228], ["Co", "3a", 0, 0, 0.7593]], "relaxed_in": "r²SCAN+rVV10", "starting_structure": "a calculated one from the Alexandria database"}, "values": {"anisotropy_constant_MJ_per_m3": -0.51, "anisotropy_energy_meV_per_magnetic_atom": -0.14, "easy_plane_at_right_angles_to": "c", "direction_is_clear_of_the_k_point_error": true, "orbital_moments_μB": {"spins along c": {"Y1": -0.002, "Y2": -0.001, "Fe": 0.027, "Co": 0.019}, "spins along a": {"Y1": -0.006, "Y2": -0.005, "Fe": 0.038, "Co": 0.035}}}, "ground_state": {"method": "r²SCAN+rVV10", "program": "dft", "energy_above_hull_meV_per_atom": 100, "magnetic_order": "antiferromagnetic"}, "notes_on_the_results": {"notes": ["In the calculated order, spins are parallel out to 6.65 Å, and opposed in all of the Co–Fe pairs at 7.08 Å and in all at 7.30 Å. The real crystal's pattern can be another.", "Spin–orbit coupling is added to the collinear state by second variation. In r²SCAN the spin moments within atomic spheres are Y1 ±0.10, Y2 ±0.07, Fe ±1.88, Co ±0.87 μB. The magnetic atoms are taken to be those of Fe and Co.", "The spins lie in the plane at right angles to c. Along c they cost 0.143 meV per magnetic atom more, so K = −0.51 MJ/m³.", "In meV per magnetic atom, the energy along a less that along c is made of −0.110 from spin–orbit coupling in second variation with smearing, +0.000 from removing the smearing and −0.033 from the dipolar fields between the atoms (without a sample's shape). Half the change in each element's spin–orbit energy is Y +0.024, Fe −0.075, Co −0.060. That splits what two elements cause together equally between them, and would add up to the first part if second order were exact.", "Orbital moments are means over a site's atoms, projected on orthogonalised (Löwdin) atomic orbitals, in second variation, and positive where parallel to the atom's spin.", "The dipolar part is summed over the spin density of the run without spin–orbit coupling. It leaves out each atom's field on itself, taking an atom to be all the points that lie nearest to it. With touching spheres as the atoms, it would be −0.036 meV per magnetic atom, in place of −0.033.", "In its projected form, r²SCAN sees the spin density only along the direction that is being tested, so a tilt of the spins away from that direction has no exchange field.", "The finest k-mesh has 2,048 points. The directions' energies are summed on it by tetrahedra, which have no smearing but converge more slowly with the k-mesh. The density, the spin and orbital moments and the elements' shares have a Gaussian smearing of 0.1 eV. The PAW data and the cutoff, of 561 eV, are the defaults of the DFT code."]}, "run_times": {"this_property": ["r²SCAN single point (8 atoms, 256 k-points, spin-polarised): 26 s on 4 vCPUs (Intel Xeon).", "NumPy and SciPy, dipolar sum over the spin density: 4 s on 4 vCPUs (Intel Xeon).", "r²SCAN single point with force-theorem magnetic anisotropy, continued from the converged state, 2 runs (8 atoms, 256 k-points, spin-polarised): 80 s and 4.9 min (2,048-point k-mesh for the non-self-consistent bands) on 4 vCPUs (Intel Xeon).", "Together these used 27 vCPU-minutes."]}}